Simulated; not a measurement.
{"formula": "Sn2BiAs", "space_group": "R-3m", "property": "electric field gradients and quadrupole couplings", "method": {"name": "r²SCAN+rVV10", "program": "dft", "known_error": "In our tests on 74 crystals, 83 quadrupole couplings of various elements lay typically 10% from the measured ones, and within 25% four times in five, though small ones can be far off."}, "notes": ["Spin–orbit coupling is left out, which can move the gradients at and beside Sn and Bi. In our tests it moved some heavy elements' by next to nothing, and Bi's in Bi₂Se₃ by over half."], "caution": "Some of these results are doubtful; see the notes after them.", "structure": {"cell": {"a": 4.21, "c": 21.19}, "sites": [["Sn", "6c", 0, 0, 0.2413], ["Bi", "3a", 0, 0, 0], ["As", "3b", 0, 0, 0.5]], "relaxed_in": "r²SCAN+rVV10", "starting_structure": "a calculated one from the Alexandria database"}, "values": {"sites": null}, "ground_state": {"method": "r²SCAN+rVV10", "program": "dft", "energy_above_hull_meV_per_atom": 80, "magnetic_order": "none"}, "notes_on_the_results": {"notes": ["The gradients are for atoms at rest. Vzz is the tensor's principal value of largest size, in 10²¹ V/m², and η its asymmetry. C_Q is the size of eQVzz/h, for ²⁰⁹Bi, which has spin 9/2 and Q = −422 mb (arXiv:2503.19488). None is given as a value, since a gradient at Bi didn't settle.", "The gradient at Bi didn't settle, since its Vzz of about −0.66 changes by 0.53 on a coarser mesh of k-points.", "Vzz at other sites: Sn −0.31, As −2.72. Vzz at Sn is unsure, since it changes much with the k-points.", "At another element's site that isn't called unsure, a coarser mesh of k-points may change the gradient by up to a quarter, or by 0.04 × 10²¹ V/m² where it is small."]}, "run_times": {"this_property": ["r²SCAN+rVV10 single point with electric field gradients, 2 runs (4 atoms, 800 eV cutoff): 21 s (4,000 k-points) and 68 s (10,584 k-points) on 16 vCPUs."]}}